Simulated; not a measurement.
{"property": "adsorption energy", "adsorbate": "BCl3", "adsorbate_name": "boron trichloride", "adsorbate_formula": "BCl3", "surface": "bare β-Mo₂N(001)", "series": ["Adsorption of BCl3 on the bare (100) faces of cubic nitrides and carbides, changing the compound"], "definition": "The energy of the slab with one adsorbate, less those of the relaxed clean slab and the free adsorbate, so that a negative one means binding. It has no zero-point, thermal or spin–orbit term.", "method": "Plane-wave PAW DFT, with a dipole correction and Gaussian smearing of 0.2 eV, extrapolated to none. r²SCAN+rVV10 relaxed the slabs at a cutoff of 570 eV with a shifted 2×2 mesh, and their energies are single points with a Γ-centred 3×3 mesh. rev-vdW-DF2 and vdW-DF2 each relaxed the lowest structure and its references again, with no search of its own (so a looser form may be lower in it) and with the slab scaled to its own lattice, at 510 eV (570 for vdW-DF2). The free adsorbate is in a box, at Γ with 0.01 eV of smearing. The DFT code's cutoffs are the middle of a smooth edge, and its single points have its search for lower electronic states. The slab's runs have no spin, though r²SCAN+rVV10 would lower the clean one's free energy at this smearing by 0.04 eV by making it magnetic, which is probably an artefact.", "slab": "The slab was cut from the bulk crystal, with 4 atomic layers. The lowest 2 are held at the bulk's places. The best arrangements from annealing with the learned potential PET-MAD-S were at most 0.01 eV lower in DFT. Its cell has 64 Mo and 32 N, and one adsorbate on one side, which is 0.69 per nm².", "search": "The learned potential PET-MAD with D3 and another learned potential proposed poses from 208 starts and 48 further moves. DFT took a few steps in 8 trials, and went on to relax 4. The search was for the whole molecule, and didn't look for its reactions, whose products may lie much lower. Starts were put in contact, so a barrier may lie between the gas and a structure here.", "known_errors": "Against 5 measured energies of small molecules on RuO₂, IrO₂ and TiN, r²SCAN+rVV10 failed our check. It missed them by 0.47 eV on average (41% of their mean), mostly binding too strongly. The other methods' errors in the energies were 31% in rev-vdW-DF2, 17% in vdW-DF2 and 36% in RPBE. None of those adsorbates had B or Cl. Against the RPA on its own structures, on Cu, Ru, Mo and TiN, r²SCAN+rVV10 bound molecules more strongly by 0.42 eV on average (44%, in 38 cases), and atoms and radicals by 0.45 eV (12%, in 17). rev-vdW-DF2 did so by 21% and 13%. In 70 random cases, two searches that were at least as thorough as this one differed by over 0.05 eV in five (by up to 1.2 eV, or about 50%), and in a sixth only one of them found a minimum with the molecule whole. So a lower structure is missed in a few per cent or more. In 25 cases, 1.3 to 2 times the area moved the energy by 0.02 eV on average (1%), and 0.19 at most. On ten metallic faces two more held layers moved CO's and O's energies by 0.06 eV on average (2%), and by 0.13 at most.", "notes": ["The energies here count from a higher, metastable form."], "adsorption_energy_eV": {"r²SCAN+rVV10": -2.59, "rev-vdW-DF2": -2.29, "vdW-DF2": -1.54}, "agreement": "The 3 functionals agree on the sign. They span 1.05 eV, or 41% of r²SCAN+rVV10's value.", "lower_product_from_another_start": {"about": "So in r²SCAN+rVV10 the whole adsorbate is at best metastable. The barrier to this wasn't calculated and may be high, and other products may lie lower.", "binding": "It is split into B (bonded to the surface's Mo) and 3 × Cl (bonded to the surface's Mo). Within the adsorbate 3 B–Cl bonds opened.", "energy_from_the_same_zero_eV": {"r²SCAN+rVV10": -5.75, "rev-vdW-DF2": -5.14, "vdW-DF2": -4.5}}, "log10_of_the_desorption_rate_per_s": {"about": "Only an estimate, which takes the binding energy for the barrier. Its prefactor of 1e16 per second is assumed, and could be off by two or three powers of ten. Each 0.1 eV of error in the energy is about another, and r²SCAN+rVV10 mostly binds too strongly, so the true rate is probably higher, and may lie outside the range. A reaction may come first.", "150 °C": {"r²SCAN+rVV10": -15, "range_over_the_functionals": [-15, -2]}, "300 °C": {"r²SCAN+rVV10": -7, "range_over_the_functionals": [-7, 2]}}, "in_r²SCAN+rVV10": {"geometry": {"about": "A bond here is a distance within 0.4 Å of the sum of two covalent radii, or 0.3 Å with H.", "binding": "Its B is bonded to 1 Mo of the surface; 3 of its Cl are each bonded to 1 Mo of the surface.", "bonds_to_the_surface": {"adsorbate B (which had bonds to 3 Cl) to surface Mo (which had 3 N among its neighbours)": {"ang": [2.24], "bond_index_ICOBI": [0.59]}, "adsorbate Cl (which had bonds to 1 B) to surface Mo (which had 3 N among its neighbours)": {"ang": [2.54], "bond_index_ICOBI": [0.32]}, "adsorbate Cl (which had bonds to 1 B) to surface Mo (which had 2 N among its neighbours)": {"ang": [2.61, 2.61], "bond_index_ICOBI": [0.27, 0.26]}}, "height_of_its_lowest_B_over_the_outermost_Mo_and_N_ang": 1.77, "its_most_changed_bonds_free_and_adsorbed_ang": {"B–Cl": [[1.739, 1.913], [1.739, 1.871], [1.739, 1.871]]}, "angles_free_and_adsorbed_deg": {"at its bonded B": [[120.0, 120.0, 120.0], [109.2, 109.3, 110.8]]}, "largest_move_in_the_slab_but_for_H_ang": {"N": 0.12}, "shortest_distance_to_its_periodic_images_ang": 9.07}, "parts_of_the_energy_eV": {"straining_the_slab": 0.32, "straining_the_adsorbate": 1.76, "joining_the_two_in_those_shapes": -4.67}, "rVV10's_term_within_the_whole_eV": -0.52, "bader_charges_e": {"net_on_the_adsorbate's_atoms": -0.84, "at_its_closest_bonds_before_and_after": {"adsorbate B (which had bonds to 3 Cl)": [2.12, 1.22], "surface Mo (which had 3 N among its neighbours)": [0.94, 1.02], "adsorbate Cl (which had bonds to 1 B)": [-0.71, -0.65], "surface Mo (which had 2 N among its neighbours)": [0.62, 0.79]}}, "dipole_of_the_free_adsorbate_debye": 0.0, "work_function_clean_and_covered_eV": [3.79, 3.94], "d_band_centre_of_the_clean_site_from_the_fermi_level_eV": {"Mo": -0.35}, "vibrations": {"about": "Harmonic and unscaled. The slab is fixed but for atoms bonded to the adsorbate (unless 6.5 or more times as heavy as their partner), so some modes are partly the slab's. The zero-point change is with all of it fixed. The adsorbed list has only modes with over 12% of their kinetic energy on the adsorbate. Modes against the surface are rough, and those under 100 cm⁻¹ aren't listed.", "free_per_cm": [956, 953, 471, 455, 254, 254], "adsorbed_per_cm": [673, 624, 430, 335, 271, 245, 227, 219, 216, 202, 196, 167, 146, 145], "change_of_zero_point_energy_on_adsorption_eV": 0.0}, "structure": {"about": "In Å, from the slab's nearest atom, with z along the outward normal.", "cell_ang": [[12.014, 0.0, 0.0], [0.0, 12.014, 0.0], [0.0, 0.0, 27.0]], "adsorbate": ["B -0.90 0.92 1.84", "Cl 0.37 -0.36 2.49", "Cl -2.61 0.45 2.44", "Cl -0.42 2.63 2.43"], "nearest_atoms_of_the_slab": ["Mo 0.00 0.00 0.00", "Mo 0.00 2.97 -0.12", "Mo -2.95 0.02 -0.12", "N 1.60 1.50 0.12", "N -1.49 -1.59 0.14", "N -1.49 4.53 0.16", "N -4.51 1.51 0.16", "Mo -3.01 3.03 -0.10", "Mo -1.48 1.50 -1.84", "Mo 3.04 -0.01 -0.18", "Mo 0.03 -3.03 -0.18"]}}, "as_the_other_functionals_relaxed_it": {"rev-vdW-DF2": {"lattice_longer_by_percent": 0.3, "bond_from_its_B_to_Mo_ang": 2.25}, "vdW-DF2": {"lattice_longer_by_percent": 2.9, "bond_from_its_B_to_Mo_ang": 2.3}}, "orbital_levels_from_the_vacuum_eV": {"about": "An empty level within 1.2 eV of the vacuum is left out.", "r²SCAN+rVV10": {"free_adsorbate": {"highest_filled": -8.0, "lowest_empty": -2.4}}}, "runs_below": "They are those on the slab with its adsorbate, and any that ran out of memory. The references' had like inputs, and are left out with their warnings. The first steps were stopped after six on purpose, which the DFT code can call a failure.", "run_times": ["relaxations with a learned potential, and not DFT (100 atoms): 22 s on one shared H100.", "search for poses with the learned potential PET-MAD-S 1.6.0 and D3 (100 atoms): 866 s on 16 vCPUs (AMD EPYC).", "r²SCAN+rVV10 first steps from several poses in the DFT code, 2 runs (100 atoms): 2,490 to 2,952 s each on 8 vCPUs (Intel Xeon).", "r²SCAN+rVV10 relaxation, 3 runs (100 atoms): 617 to 1,011 s each on 8 vCPUs (AMD EPYC, Intel Xeon).", "r²SCAN+rVV10 forces at displaced structures, for vibrations, in the DFT code (100 atoms): 4,487 s on 8 vCPUs (AMD EPYC).", "r²SCAN+rVV10 single point, 2 runs (100 atoms): 677 to 1,489 s each on 16 vCPUs (Intel Xeon).", "rev-vdW-DF2 relaxation, 2 runs (100 atoms): 209 to 290 s each on 8 vCPUs (AMD EPYC, Intel Xeon).", "rev-vdW-DF2 single point, 2 runs (100 atoms): 77 to 145 s each on 16 vCPUs (AMD EPYC, Intel Xeon).", "vdW-DF2 relaxation, 2 runs (100 atoms): 441 to 529 s each on 8 vCPUs (Intel Xeon).", "vdW-DF2 single point, 2 runs (100 atoms): 122 to 128 s each on 16 vCPUs (AMD EPYC, Intel Xeon)."]}